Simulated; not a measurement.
{"formula": "Cs2TaCl4F2", "space_group": "C2/m", "property": "magnetic ordering temperature, exchange couplings and magnons", "method": {"name": "r²SCAN+rVV10 fit to collinear orders' energies, with a classical Monte Carlo", "program": "The DFT code and UppASD 6.0.2", "known_error": "On insulators in our tests, it came within a quarter of the measured ordering temperature for 8 of 17, and was mostly too high."}, "notes": ["The couplings are from the energies of collinear orders, with the relaxed crystal held. 14 runs were made, in cells of up to 36 atoms. The k-meshes have 12 to 24 points.", "The magnons are from linear spin-wave theory without anisotropy.", "The Curie–Weiss temperature is much rougher than an ordering temperature, and can have the wrong sign where couplings compete.", "A coupling's neighbours are the number of such pairs that an atom of its first site has, on average.", "With the same couplings, quantum spins S would have mean-field and Curie–Weiss temperatures (S + 1)/S times as large as these classical ones.", "The values leave out spin–orbit coupling.", "The remaining notes are on the crystal's structure and ground state.", "Without a U, the gap in r²SCAN+rVV10 of a compound with moments on an open d shell can be several times too narrow.", "The magnetic orders were compared without spin–orbit coupling, which is strong on Ta, and can change which is lowest.", "r²SCAN+rVV10 can choose the wrong magnetic order, or give one to a crystal that really has none."], "caution": "Some of these results are doubtful; see the notes after them.", "values": {"neel_temperature_K": 8.2, "mean_field_temperature_K": 15, "curie_weiss_temperature_K": -15, "model_keeps_the_order": true, "magnon_bandwidth_meV": 7.9, "fastest_magnon_speed_km_per_s": 6.2, "slowest_magnon_speed_km_per_s": 0.62, "mean_spins_with_what_they_induce_μB": {"Ta": 1.0}, "chief_couplings": [{"pair": "Ta–Ta", "distance_Å": 7.02, "neighbours": 2, "spins": "opposed", "J_meV": -0.02}, {"pair": "Ta–Ta", "distance_Å": 7.28, "neighbours": 4, "spins": "opposed", "J_meV": -0.97}]}, "structure": {"cell": {"a": 9.613, "b": 10.295, "c": 7.079, "beta": 133.27}, "sites": [["Cs", "4g", 0, 0.221, 0], ["Ta", "2c", 0, 0, 0.5], ["Cl", "4h", 0, 0.2379, 0.5], ["Cl", "4i", 0.2752, 0, 0.9692], ["F", "4i", 0.1624, 0, 0.4338]], "relaxed_in": "r²SCAN+rVV10", "starting_structure": "a calculated one, made by putting other elements into a structure from the Materials Project or the Crystallography Open Database and relaxing it with the learned potential PET-OMat"}, "ground_state": {"method": "r²SCAN+rVV10", "program": "dft", "energy_above_hull_meV_per_atom": 18, "magnetic_order": "antiferromagnetic"}, "notes_on_the_results": {"notes": ["They are fitted to E = −Σ J e·e over pairs of unit vectors, so a positive J favours parallel spins. There are 4 couplings, out to 7.3 Å, which take in those of longer bonds. Of the couplings, 2 are too small to tell from none, and taken as none. The fit misses the energies by 0.01 meV per spin, where those energies span 3.9 meV per spin.", "All of one atom's couplings add up to: Ta +3.93 meV. In such a sum each counts as positive where it favours this order. In the model, parallel spins lie 3.9 meV per spin above this order, with the structure held.", "In the model this order is stable against every small turn, so no spiral, canting or other order lies lower.", "In one direction its order has next to no stiffness, since its layers or chains are hardly coupled or since couplings cancel, and a lone layer or chain of such spins never quite orders. So the Monte Carlo's figure is only an estimate: the temperature at which the order spreads across the finite sample that was simulated, or across one of its layers. Whether and where the real crystal orders would depend on its anisotropy and on quantum fluctuations, which are left out."]}, "run_times": {"this_property": ["r²SCAN+rVV10 single point, 14 runs (spin-polarised): from 4 s (18 atoms, 24 k-points) to 25 s (36 atoms, 12 k-points) on 16 vCPUs, summing to 3.3 min.", "UppASD, classical Heisenberg Monte Carlo temperature scan with the model's ground state and spin waves (2 spins and 6 couplings per cell, supercells of some thousands of spins): 18 s on 16 vCPUs (AMD EPYC).", "Together these used 58 vCPU-minutes."]}}